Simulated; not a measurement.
{"formula": "Y3GaS", "space_group": "Cmcm", "property": "surface energy and work function", "of": {"face": "(0 0 1)", "terminations": ["YGa, with Y at 1.86 Å beneath it as cut", "Y, with S at 0.64 Å beneath it as cut"]}, "method": {"name": "r²SCAN+rVV10 on a slab", "program": "dft", "known_error": "In our r²SCAN tests on four faces of Fe and Ni, work functions were 0.25 to 1.0 eV too low, and Fe's mean surface energy matched measurement; other magnets' are untested."}, "notes": ["The slab was started in the crystal's magnetic order, and no other was tried at the face.", "The surface stress is rough: in our test on one face of a metal, it went from 0.8 to 1.9 N/m with the mesh and the thickness.", "The cut breaks 12.1 Y–Ga (3.05 to 3.41 Å) and 4.0 Y–S (2.66 Å) bonds per nm², for the two new faces together.", "The slab's two sides differ, so its energy and stress are their means, and any pair of numbers is in the order of the terminations.", "The slab is bare and stoichiometric. A learned potential (PET-OMat) chose its cut and starting positions, from which r²SCAN+rVV10 relaxed it, with its middle held. A reconstruction may have been missed, and no other thickness was tried."], "caution": "The crystal's structure or ground state is in some doubt; see the notes after the results.", "values": {"mean_surface_energy_J_per_m2": 1.26, "work_function_eV": [3.15, 3.05], "mean_tensile_surface_stress_averaged_over_directions_N_per_m": 0.7, "outer_atoms_move_out_from_slab_middle_A": [{"Y": 0.07, "Ga": -0.33}, {"Y": -0.33}]}, "structure": {"cell": {"a": 3.901, "b": 12.74, "c": 9.992}, "sites": [["Y", "4c", 0, 0.0711, 0.25], ["Y", "8f", 0, 0.3589, 0.0641], ["Ga", "4c", 0, 0.7467, 0.25], ["S", "4a", 0, 0, 0]], "relaxed_in": "r²SCAN+rVV10", "starting_structure": "a guess, made by putting other elements into another crystal's structure, and relaxing or resizing it with learned potentials", "slab": {"atoms": 20, "thickness_A": 20.0, "surface_cell": {"a": 3.9, "b": 6.66, "gamma": 73.0}}}, "ground_state": {"method": "r²SCAN+rVV10", "program": "dft", "energy_above_hull_meV_per_atom": 9, "magnetic_order": "ferromagnetic"}, "notes_on_the_results": {"notes": ["Another cut of this face gives 1.29 J/m².", "The remaining notes are on the crystal's structure and ground state.", "DFT often gives a metal weak moments that the real one lacks, so this one's may not be real."]}, "run_times": {"this_property": ["The learned potential PET-OMat, first guess at the structure, which DFT may not use (10 atoms): 14 s on 4 vCPUs (AMD EPYC).", "The learned potential PET-OMat, screening and relaxations of candidate slabs, 3 runs (at most 96 atoms): from 31 s (1 face) to 3.1 min (13 faces) on 16 vCPUs (AMD EPYC), summing to 4.2 min.", "r²SCAN+rVV10 relaxation in a fixed cell, 4 runs (spin-polarised, cell with vacuum): from 2.7 min (40 atoms, 30 k-points, 4 steps) to 5.3 min (40 atoms, 20 k-points, 6 steps) on 16 vCPUs, summing to 17 min.", "r²SCAN+rVV10 single point, 8 runs (spin-polarised): from 57 s (10 atoms, 1,372 k-points) to 5.4 min (60 atoms, 30 k-points, cell with vacuum) on 16 vCPUs, summing to 27 min.", "Together these used 13 vCPU-hours.", "These runs were for 4 cuts of its faces together."]}}